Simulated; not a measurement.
{"formula": "Sn4AsSeS2", "space_group": "P2/m", "property": "orbital make-up of the electronic states", "method": {"name": "r²SCAN+rVV10, with Löwdin's projections of the states", "program": "our DFT code", "known_error": "In our tests on 61 crystals, our DFT code and VASP agreed within 0.05 eV on a centre and 1 point on a share nine times in ten, but another choice of orbitals often changes a share by 10 to 60% of itself, and typically moves a centre by 0.1 eV, or by 0.3 for an early metal's d and 0.7 for a metal's p."}, "notes": ["Our DFT code projects the states on free atoms' orbitals, made orthogonal by Löwdin's method, and our own script averages over energy, so counts and shares are approximate.", "A shell's centre is the mean energy of the middle 80% of its filled states, over all its element's atoms, and its marks are the means around their 10% and 90% points. Its count includes its share of the bonds, so a formally empty shell has one too.", "Energies are from the Fermi level, and states are counted down to −17 eV. A shell may have gaps between its marks, so its centre is a mean and needn't be a level. Weight in a distant band can pull a mark far out, and the centre too.", "Densities of states are of both spins, and are converged to about 5%, except beside narrow peaks and in dips. Those at the Fermi level are averaged over about 0.1 eV, so beside a steep edge they take in its tail.", "The rest of the states lies in shells that aren't named, such as most elements' outer s, or in no orbital, as between the atoms.", "These states are calculated without spin–orbit coupling, which would split Se 4p and Sn 5p."], "structure": {"cell": {"a": 7.087, "b": 4.097, "c": 7.141, "beta": 109.63}, "sites": [["Sn", "2m", 0.2554, 0, 0.7579], ["Sn", "2n", 0.2495, 0.5, 0.2434], ["As", "1a", 0, 0, 0], ["Se", "1f", 0, 0.5, 0.5], ["S", "1e", 0.5, 0.5, 0], ["S", "1g", 0.5, 0, 0.5]], "relaxed_in": "r²SCAN+rVV10", "starting_structure": "a calculated one from the Alexandria database"}, "values": {"filled_shells": {"Sn 5s": {"electrons_per_atom": 1.8, "centre_eV": -6.09, "lower_mark_eV": -9.7, "upper_mark_eV": -0.9}, "Sn 5p": {"electrons_per_atom": 1.8, "centre_eV": null, "lower_mark_eV": null, "upper_mark_eV": -1.0}, "As 4s": {"electrons_per_atom": 1.6, "centre_eV": -10.76, "lower_mark_eV": -11.8, "upper_mark_eV": -5.6}, "As 4p": {"electrons_per_atom": 3.7, "centre_eV": -3.04, "lower_mark_eV": -7.4, "upper_mark_eV": -0.6}, "Se 4p": {"electrons_per_atom": 4.5, "centre_eV": -3.63, "lower_mark_eV": -7.1, "upper_mark_eV": -1.4}, "S 3p": {"electrons_per_atom": 4.6, "centre_eV": -3.68, "lower_mark_eV": -6.9, "upper_mark_eV": -1.3}}, "states_at_the_fermi_level_per_eV_per_atom": 0.31, "mean_states_per_eV_per_atom_in_ranges_from_the_fermi_level": {"−1.5 to 0 eV": 0.41, "−0.3 to 0 eV": 0.39, "0 to 0.3 eV": 0.29, "0 to 1.5 eV": 0.18}, "shares_at_the_fermi_level_percent": {"Sn 5p": 26, "Sn 5s": 25, "S 3p": 20, "As 4p": 17, "Se 4p": 6, "As 4s": 1, "the rest": 5}, "states_at_the_fermi_level_per_eV_per_atom_of_its_element": {"Sn 5s": 0.15, "Sn 5p": 0.16, "As 4s": 0.023, "As 4p": 0.41, "Se 4p": 0.16, "S 3p": 0.25}}, "ground_state": {"method": "r²SCAN+rVV10", "program": "our DFT code", "energy_above_hull_meV_per_atom": 90, "magnetic_order": "none"}, "notes_on_the_results": {"notes": ["Part of Sn 5p lies far down, among the s bands, which pull its lower mark down to −12.9 eV, and can pull its centre too, which comes out at −4.60 eV, so neither is given as a value.", "Within 1.5 eV of the Fermi level the density of states, per eV and atom and averaged over about 0.1 eV, is highest (0.53) at −0.40 eV. Within 1.5 eV of the Fermi level it is lowest (0.023) at +0.65 eV."]}, "run_times": {"this_property": ["Our DFT code, r²SCAN+rVV10 single point with density of states (8 atoms, 324 k-points, 1,600-point k-mesh for the density of states): 31 s on 16 vCPUs (AMD EPYC)."]}}